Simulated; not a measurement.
{"formula": "Ag2NiF4", "space_group": "Pbam", "property": "effective masses", "method": {"name": "r²SCAN+U without spin–orbit coupling or phonons, as the bare bands' conductivity masses, averaged over each edge's carriers at 300 K", "program": "The DFT code and BoltzTraP2 26.3.1"}, "notes": ["A carrier's mass is the harmonic mean over directions.", "The distance to the next band is the least at one k-point, among the states within 0.1 eV of the edge.", "The moments are held in their order, which a real crystal may have lost at 300 K. Another order, even of nearly the same energy, can halve or double a heavy mass.", "These masses can depend strongly on the U, and with the same U two codes differed by a quarter in one of our tests. Real carriers in such a crystal may hop as small polarons, which are left out.", "Coordinates of k are in the reciprocal axes of the conventional cell.", "The remaining notes are on the crystal's structure and ground state.", "In our tests on five chlorides and bromides, the gap in r²SCAN with a U was up to 1.5 eV too narrow. We have tested no fluoride, whose gap may be several eV too narrow.", "r²SCAN+U can choose the wrong magnetic order, or give one to a crystal that really has none."], "caution": "Some of these results are doubtful; see the notes after them.", "structure": {"cell": {"a": 6.213, "b": 9.48, "c": 3.064}, "sites": [["Ag", "4g", 0.0433, 0.3444, 0], ["Ni", "2b", 0, 0, 0.5], ["F", "4g", 0.1891, 0.0647, 0], ["F", "4h", 0.1548, 0.8177, 0.5]], "relaxed_in": "r²SCAN+U (U = 2.4 eV on Ni)", "starting_structure": "a calculated one from the Alexandria database"}, "values": {"electron_mass_mₑ": 0.53, "electron_masses_by_direction_mₑ": {"along a": 0.45, "along c": 0.58, "along b": 0.6}, "electron_density_of_states_mass_mₑ": 0.53, "effective_density_of_conduction_states_at_300_K_per_cm3": 9.7e+18, "conduction_bottom_at": "Γ", "distance_to_the_next_conduction_band_of_its_spin_eV": 1.33, "hole_mass_mₑ": 4.2, "hole_masses_by_direction_mₑ": {"along a": 2.2, "along c": 5.4, "along b": 16}, "hole_density_of_states_mass_mₑ": 4.5, "effective_density_of_valence_states_at_300_K_per_cm3": 2.4e+20, "valence_top_at": "zone-boundary point k = (0, 0, 0.5)", "distance_to_the_next_valence_band_of_its_spin_eV": 0.02}, "ground_state": {"method": "r²SCAN+U", "program": "dft", "energy_above_hull_meV_per_atom": 1, "magnetic_order": "antiferromagnetic", "kind_of_order_is_decided_in_this_method": false}, "notes_on_the_results": {"notes": ["The gap of these bands, 1.38 eV, is well under HSE06's, 2.69, but HSE06 can overstate the gaps of such compounds, so either may be the nearer.", "The remaining notes are on the crystal's structure and ground state.", "The magnetic order is undecided, since the lowest states are too close to rank with confidence."], "on_the_method": {"known_error": "We have no test on magnets or on bands as narrow as its holes', whose masses depend strongly on the functional and the U, and whose real carriers often hop as small polarons."}}, "run_times": {"this_property": ["r²SCAN+U single point with band energies, 5 runs (14 atoms, 216 k-points, spin-polarised): from 18 s (bands at 88 k-points) to 33 s (bands at 320 k-points) on 16 vCPUs (AMD EPYC), summing to 2.4 min.", "BoltzTraP2, band interpolation and Boltzmann transport (14 atoms, 20 bands, 534 irreducible k-points): 16 s on 4 vCPUs (AMD EPYC).", "Together these used 39 vCPU-minutes."]}}